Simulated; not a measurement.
{"formula": "Ti3VC3", "space_group": "Cmcm", "property": "plasma frequency and Fermi velocity", "method": {"name": "r²SCAN", "program": "The DFT code and BoltzTraP2 26.3.1", "known_error": "In our tests on 28 metals, its plasma frequencies missed the measured ones by 13% in the median and were mostly too high, most of all in the magnets Fe and FeSn, at 1.7 and 2.6 times the measured."}, "notes": ["BoltzTraP2 interpolated the bands from 552 irreducible k-points. The sums over the Fermi surface are at 300 K, without spin–orbit coupling. The plasma frequency is Drude's, unscreened. All electrons are taken to have one mean free path λ, which isn't calculated. Correlations that make electrons heavier are left out.", "These are the figures of the magnetic order that is given, and can change much with that order.", "The remaining notes are on the crystal's structure and ground state.", "r²SCAN can give a metal moments that are too large, or that the real one lacks, and can choose the wrong order."], "values": {"plasma_frequency_eV": 2.45, "rms_fermi_velocity_1e5_m_per_s": 3.13, "resistivity_times_mean_free_path_1e-16_ohm_m2": 27.6, "lowest_plasma_frequency_eV": 2.03, "highest_plasma_frequency_eV": 2.8, "resistivity_times_mean_free_path_along_best_axis_1e-16_ohm_m2": 20.8, "resistivity_times_mean_free_path_along_worst_axis_1e-16_ohm_m2": 39.0}, "structure": {"cell": {"a": 8.284, "b": 8.668, "c": 4.35}, "sites": [["Ti", "4c", 0, 0.1135, 0.25], ["Ti", "8g", 0.2472, 0.3763, 0.25], ["V", "4c", 0, 0.6468, 0.25], ["C", "4c", 0, 0.8731, 0.25], ["C", "8g", 0.2391, 0.6243, 0.25]], "relaxed_in": "r²SCAN", "starting_structure": "a calculated one from the Alexandria database"}, "ground_state": {"method": "r²SCAN", "program": "dft", "energy_above_hull_meV_per_atom": 78, "magnetic_order": "antiferromagnetic"}, "notes_on_the_results": {"notes": ["The plasma frequency is 2.80 eV along a, 2.47 along b and 2.03 along c, with a root mean square of 2.45. On their own k-mesh, these sums have 0.26 states per eV and atom at the Fermi level.", "The resistivity times λ is 20.8 × 10⁻¹⁶ Ω m² along a, 28.5 along b and 39.0 along c, with a harmonic mean of 27.6."]}, "run_times": {"this_property": ["r²SCAN single point with band energies, 5 runs (14 atoms, 600 k-points, spin-polarised): from 34 s (bands at 84 k-points) to 67 s (bands at 320 k-points) on 16 vCPUs (AMD EPYC), summing to 4.4 min.", "BoltzTraP2, band interpolation and Boltzmann transport, 3 runs (14 atoms, 12 bands): from 6 s (84 irreducible k-points) to 8 s (552 irreducible k-points) on 4 vCPUs (AMD EPYC), summing to 21 s.", "Together these used 71 vCPU-minutes."]}}